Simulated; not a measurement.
{"series": "elimination from an adsorbed fragment, as the site changes (reaction: SiH₂CH₃* + H* → SiH₂* + CH₄(g); crystal: Si; face: (001)-2×1; cover of the other sites: H; site's atoms: Ge and Ge)", "what_changes": "the site", "about": "These values are gathered from the members' own records, and the series may have further members that aren't given here. A pair of members is compared in the methods that have both. The methods disagree on it if two put it in opposite orders, each by more than any stated margin, and it's otherwise too close to tell if one is within that margin. Signs are counted likewise. A percentage is null where the mean size is within the margin. Agreement between methods doesn't show that they're right.", "quantities": [{"quantity": "the barrier from the lowest earlier minimum on the surface to the saddle, in eV", "methods_and_checks": ["Plane-wave PAW DFT on slabs in the DFT code, with no zero-point terms. A learned potential proposed the structures, r²SCAN+rVV10 converged them, and any other method is a single point on those. This sort of step hasn't been checked against measurements. Where 17 of our saddles' energies from the gas were set against experiments, mostly for small molecules on silicon and metals, r²SCAN+rVV10 was off by 0.38 eV on average (70% of their mean size), and too low in 16. On the same structures the error was 0.30 eV (55%) in rev-vdW-DF2, 0.28 eV (51%) in RPBE. RPBE has no dispersion term, so can put a state that dispersion binds, as it does a large adsorbed molecule, far too high. The methods' agreement is therefore also counted without it. A value “on a cluster” is a hybrid's on the slab, corrected to the named method on a cluster that is cut from it, and so isn't independent of that hybrid's."], "members": [{"member": "at neighbouring atoms of two dimers in one row (Ge–SiH₂CH₃ and Ge–H)", "note": "Its own record lists a doubt.", "r²SCAN+rVV10": 2.53, "CCSD(T) on a cluster": 2.79, "HSE06-D3(BJ)": 2.51, "rev-vdW-DF2": 2.35, "RPBE": 2.57, "ωB97M-V": 2.76}, {"member": "at the two atoms of one dimer (Ge–SiH₂CH₃ and Ge–H)", "note": "Its own record lists a doubt.", "r²SCAN+rVV10": 2.55, "CCSD(T) on a cluster": 2.78, "HSE06-D3(BJ)": 2.54, "rev-vdW-DF2": 2.36, "RPBE": 2.47, "ωB97M-V": 2.79}], "agreement": {"margin": 0.03, "all methods but CCSD(T) on a cluster and RPBE": {"on_each_member's_sign": {"agree": 2, "disagree": 0}, "on_each_pair's_order": {"agree": 0, "disagree": 0, "too_close_to_tell": 1}}, "all methods": {"on_each_member's_sign": {"agree": 2, "disagree": 0}, "on_each_pair's_order": {"agree": 0, "disagree": 0, "too_close_to_tell": 1}}, "HSE06-D3(BJ) against r²SCAN+rVV10": {"on_each_member's_sign": {"agree": 2, "disagree": 0}, "on_each_pair's_order": {"agree": 0, "disagree": 0, "too_close_to_tell": 1}, "mean_difference": -0.015, "mean_absolute_difference_as_percent_of_the_mean_size": 0.6, "mean_absolute_difference_in_changes_between_members_as_percent_of_their_mean_size": null}, "rev-vdW-DF2 against r²SCAN+rVV10": {"on_each_member's_sign": {"agree": 2, "disagree": 0}, "on_each_pair's_order": {"agree": 0, "disagree": 0, "too_close_to_tell": 1}, "mean_difference": -0.185, "mean_absolute_difference_as_percent_of_the_mean_size": 7.3, "mean_absolute_difference_in_changes_between_members_as_percent_of_their_mean_size": null}, "ωB97M-V against r²SCAN+rVV10": {"on_each_member's_sign": {"agree": 2, "disagree": 0}, "on_each_pair's_order": {"agree": 0, "disagree": 0, "too_close_to_tell": 1}, "mean_difference": 0.235, "mean_absolute_difference_as_percent_of_the_mean_size": 9.3, "mean_absolute_difference_in_changes_between_members_as_percent_of_their_mean_size": null}, "CCSD(T) on a cluster against r²SCAN+rVV10": {"on_each_member's_sign": {"agree": 2, "disagree": 0}, "on_each_pair's_order": {"agree": 0, "disagree": 0, "too_close_to_tell": 1}, "mean_difference": 0.245, "mean_absolute_difference_as_percent_of_the_mean_size": 9.6, "mean_absolute_difference_in_changes_between_members_as_percent_of_their_mean_size": null}, "RPBE against r²SCAN+rVV10": {"on_each_member's_sign": {"agree": 2, "disagree": 0}, "on_each_pair's_order": {"agree": 0, "disagree": 0, "too_close_to_tell": 1}, "mean_difference": -0.02, "mean_absolute_difference_as_percent_of_the_mean_size": 2.4, "mean_absolute_difference_in_changes_between_members_as_percent_of_their_mean_size": null}}}, {"quantity": "the largest rise on the whole way from the reactants to the products, any desorption included, in eV", "methods_and_checks": ["Plane-wave PAW DFT on slabs in the DFT code, with no zero-point terms. A learned potential proposed the structures, r²SCAN+rVV10 converged them, and any other method is a single point on those. This sort of step hasn't been checked against measurements. Where 17 of our saddles' energies from the gas were set against experiments, mostly for small molecules on silicon and metals, r²SCAN+rVV10 was off by 0.38 eV on average (70% of their mean size), and too low in 16. On the same structures the error was 0.30 eV (55%) in rev-vdW-DF2, 0.28 eV (51%) in RPBE. RPBE has no dispersion term, so can put a state that dispersion binds, as it does a large adsorbed molecule, far too high. The methods' agreement is therefore also counted without it. A value “on a cluster” is a hybrid's on the slab, corrected to the named method on a cluster that is cut from it, and so isn't independent of that hybrid's."], "members": [{"member": "at neighbouring atoms of two dimers in one row (Ge–SiH₂CH₃ and Ge–H)", "note": "Its own record lists a doubt.", "r²SCAN+rVV10": 2.53, "CCSD(T) on a cluster": 2.79, "HSE06-D3(BJ)": 2.51, "rev-vdW-DF2": 2.35, "RPBE": 2.57, "ωB97M-V": 2.76}, {"member": "at the two atoms of one dimer (Ge–SiH₂CH₃ and Ge–H)", "note": "Its own record lists a doubt.", "r²SCAN+rVV10": 2.55, "CCSD(T) on a cluster": 2.78, "HSE06-D3(BJ)": 2.54, "rev-vdW-DF2": 2.36, "RPBE": 2.47, "ωB97M-V": 2.79}], "agreement": {"margin": 0.03, "all methods but CCSD(T) on a cluster and RPBE": {"on_each_member's_sign": {"agree": 2, "disagree": 0}, "on_each_pair's_order": {"agree": 0, "disagree": 0, "too_close_to_tell": 1}}, "all methods": {"on_each_member's_sign": {"agree": 2, "disagree": 0}, "on_each_pair's_order": {"agree": 0, "disagree": 0, "too_close_to_tell": 1}}, "HSE06-D3(BJ) against r²SCAN+rVV10": {"on_each_member's_sign": {"agree": 2, "disagree": 0}, "on_each_pair's_order": {"agree": 0, "disagree": 0, "too_close_to_tell": 1}, "mean_difference": -0.015, "mean_absolute_difference_as_percent_of_the_mean_size": 0.6, "mean_absolute_difference_in_changes_between_members_as_percent_of_their_mean_size": null}, "rev-vdW-DF2 against r²SCAN+rVV10": {"on_each_member's_sign": {"agree": 2, "disagree": 0}, "on_each_pair's_order": {"agree": 0, "disagree": 0, "too_close_to_tell": 1}, "mean_difference": -0.185, "mean_absolute_difference_as_percent_of_the_mean_size": 7.3, "mean_absolute_difference_in_changes_between_members_as_percent_of_their_mean_size": null}, "ωB97M-V against r²SCAN+rVV10": {"on_each_member's_sign": {"agree": 2, "disagree": 0}, "on_each_pair's_order": {"agree": 0, "disagree": 0, "too_close_to_tell": 1}, "mean_difference": 0.235, "mean_absolute_difference_as_percent_of_the_mean_size": 9.3, "mean_absolute_difference_in_changes_between_members_as_percent_of_their_mean_size": null}, "CCSD(T) on a cluster against r²SCAN+rVV10": {"on_each_member's_sign": {"agree": 2, "disagree": 0}, "on_each_pair's_order": {"agree": 0, "disagree": 0, "too_close_to_tell": 1}, "mean_difference": 0.245, "mean_absolute_difference_as_percent_of_the_mean_size": 9.6, "mean_absolute_difference_in_changes_between_members_as_percent_of_their_mean_size": null}, "RPBE against r²SCAN+rVV10": {"on_each_member's_sign": {"agree": 2, "disagree": 0}, "on_each_pair's_order": {"agree": 0, "disagree": 0, "too_close_to_tell": 1}, "mean_difference": -0.02, "mean_absolute_difference_as_percent_of_the_mean_size": 2.4, "mean_absolute_difference_in_changes_between_members_as_percent_of_their_mean_size": null}}}, {"quantity": "the reaction energy, in eV", "methods_and_checks": ["Plane-wave PAW DFT on slabs in the DFT code, with no zero-point terms. A learned potential proposed the structures, r²SCAN+rVV10 converged them, and any other method is a single point on those. This sort of step hasn't been checked against measurements. Where 17 of our saddles' energies from the gas were set against experiments, mostly for small molecules on silicon and metals, r²SCAN+rVV10 was off by 0.38 eV on average (70% of their mean size), and too low in 16. On the same structures the error was 0.30 eV (55%) in rev-vdW-DF2, 0.28 eV (51%) in RPBE. RPBE has no dispersion term, so can put a state that dispersion binds, as it does a large adsorbed molecule, far too high. The methods' agreement is therefore also counted without it. A value “on a cluster” is a hybrid's on the slab, corrected to the named method on a cluster that is cut from it, and so isn't independent of that hybrid's."], "members": [{"member": "at neighbouring atoms of two dimers in one row (Ge–SiH₂CH₃ and Ge–H)", "note": "Its own record lists a doubt.", "r²SCAN+rVV10": 0.83, "HSE06-D3(BJ)": 0.84, "rev-vdW-DF2": 0.7, "RPBE": 0.48, "ωB97M-V": 0.97}, {"member": "at the two atoms of one dimer (Ge–SiH₂CH₃ and Ge–H)", "note": "Its own record lists a doubt.", "r²SCAN+rVV10": 0.95, "HSE06-D3(BJ)": 1.02, "rev-vdW-DF2": 0.86, "RPBE": 0.65, "ωB97M-V": 1.15}], "agreement": {"margin": 0.03, "all methods but RPBE": {"on_each_member's_sign": {"agree": 2, "disagree": 0}, "on_each_pair's_order": {"agree": 1, "disagree": 0}}, "all methods": {"on_each_member's_sign": {"agree": 2, "disagree": 0}, "on_each_pair's_order": {"agree": 1, "disagree": 0}}, "HSE06-D3(BJ) against r²SCAN+rVV10": {"on_each_member's_sign": {"agree": 2, "disagree": 0}, "on_each_pair's_order": {"agree": 1, "disagree": 0}, "mean_difference": 0.04, "mean_absolute_difference_as_percent_of_the_mean_size": 4.5, "mean_absolute_difference_in_changes_between_members_as_percent_of_their_mean_size": 50.0}, "rev-vdW-DF2 against r²SCAN+rVV10": {"on_each_member's_sign": {"agree": 2, "disagree": 0}, "on_each_pair's_order": {"agree": 1, "disagree": 0}, "mean_difference": -0.11, "mean_absolute_difference_as_percent_of_the_mean_size": 12.4, "mean_absolute_difference_in_changes_between_members_as_percent_of_their_mean_size": 33.3}, "ωB97M-V against r²SCAN+rVV10": {"on_each_member's_sign": {"agree": 2, "disagree": 0}, "on_each_pair's_order": {"agree": 1, "disagree": 0}, "mean_difference": 0.17, "mean_absolute_difference_as_percent_of_the_mean_size": 19.1, "mean_absolute_difference_in_changes_between_members_as_percent_of_their_mean_size": 50.0}, "RPBE against r²SCAN+rVV10": {"on_each_member's_sign": {"agree": 2, "disagree": 0}, "on_each_pair's_order": {"agree": 1, "disagree": 0}, "mean_difference": -0.325, "mean_absolute_difference_as_percent_of_the_mean_size": 36.5, "mean_absolute_difference_in_changes_between_members_as_percent_of_their_mean_size": 41.7}}}]}